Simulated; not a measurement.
{"formula": "Ni2Ge3O8", "space_group": "C2/m", "property": "lattice thermal conductivity", "of": {"temperature_K": 300}, "method": {"name": "the phonons' Boltzmann equation with three-phonon, four-phonon and isotope scattering but none by spins, and wave-like tunnelling between branches, on forces from r²SCAN+U", "program": "The DFT code, phono3py 4.13 and FourPhonon 1.3, with our own scripts for the force constants", "known_error": "In our test of r²SCAN near 300 K on 44 crystals that are bonded in three dimensions, it lay typically 13% above single crystals' measured values and 50% above polycrystals', and one in ten was off by a factor of 2. None of those was a metal or a magnet, or held hydrogen."}, "notes": ["The crystal is taken as perfectly ordered, and any mixing of its elements on one kind of site, as in a solid solution, would usually lower the conductivity, and greatly if their masses differ widely.", "The conductivity is a mean over directions, for the perfect lattice as it is at 0 K, whether or not that survives to this temperature.", "The force constants were fitted to the forces in 54 randomly displaced supercells, with Born charges found by perturbation theory with PBEsol+U, on the crystal as relaxed in that, with a U of 6.2 eV on Ni.", "The forces are those of the antiferromagnetic state that was calculated, at 0 K. Heat that the spins carry is left out, and so is their scattering of phonons. That scattering would lower the lattice's part, above all where the spins are disordered. In our test at 300 K, MnF₂, MnO and MnTe, and NiO and Fe₂O₃ with a U, came out at 0.7 to 1.4 times their measured conductivities, but Cr₂O₃ at 3.4 times.", "The strongest bonds set the cubic forces' share, which says little of a loosely held atom.", "The carriers' medians are weighted by the heat that each mode carries, and that of the free path needn't be the product of the other two. These medians follow whichever modes still carry the heat, so more scattering can raise them.", "Branches are counted from the lowest at each wavevector.", "The phonons' mesh has 630 wavevectors, and a listed mode's share of the heat is that of all its equivalent wavevectors together. The modes nearest Γ also stand for the longer waves that the mesh misses, so their shares, and those of the lowest frequencies, depend on the mesh.", "Tunnelling between branches is in the conductivity, and is left out of the shares of the heat and of the medians.", "The grains' walls are taken to scatter every phonon. The values by axis within one grain have the bulk crystal's tunnelling.", "An element's sites are numbered in the order in which the structure lists them.", "The heat capacity and the diffusivity too are the vibrations' alone.", "Wavevectors q are in the reciprocal axes of the conventional cell.", "The remaining notes are on the crystal's structure and ground state.", "In our tests on oxides of divalent Mn or Ni, the gap in r²SCAN with a U was mostly too narrow, by up to 1.8 eV.", "r²SCAN+U can choose the wrong magnetic order, or give one to a crystal that really has none."], "structure": {"cell": {"a": 9.603, "b": 5.705, "c": 4.893, "beta": 97.6}, "sites": [["Ni", "4i", 0.2898, 0, 0.9388], ["Ge", "2a", 0, 0, 0], ["Ge", "4h", 0, 0.2592, 0.5], ["O", "4i", 0.1002, 0, 0.3523], ["O", "4i", 0.3939, 0, 0.6176], ["O", "8j", 0.1152, 0.2269, 0.853]], "relaxed_in": "r²SCAN+U (U = 2.4 eV on Ni)", "starting_structure": "a calculated one from the Alexandria database"}, "values": {"conductivity_W_per_m_K": 19, "conductivity_by_axis_W_per_m_K": {"a": 14, "b": 19, "c": 23}, "isotopically_pure_conductivity_W_per_m_K": 19, "conductivity_in_100_nm_grains_W_per_m_K": 9.2, "conductivity_by_axis_within_one_100_nm_grain_W_per_m_K": {"a": 5.7, "b": 11, "c": 11}, "frequency_below_which_heat_is_carried_in_100_nm_grains_cm-1": {"50%": 100, "90%": 265}, "percent_of_heat_by_the_lowest_three_branches_in_100_nm_grains": 74, "lattice_thermal_diffusivity_mm2_per_s": 6.4, "isochoric_heat_capacity_MJ_per_m3_K": 2.9, "heat_carriers": {"median_free_path_nm": 100, "median_speed_km_per_s": 3.9, "median_lifetime_ps": 23, "percent_of_heat_capacity_that_carries_half_the_heat": 0.59}, "frequency_below_which_heat_is_carried_cm-1": {"50%": 74, "90%": 180}, "percent_of_heat_by_frequency_cm-1": {"0 to 50": 26, "50 to 100": 45, "100 to 150": 16, "150 to 200": 5, "200 to 250": 3, "250 to 300": 2, "over 300": 4}, "percent_of_heat_by_branch": {"1": 33, "2": 26, "3": 28, "4": 2, "5": 1, "6": 1, "7 to 39": 10}, "modes_that_carry_the_most_heat": [{"branch": 3, "at": "q = (0, 0, 1/9)", "equivalent_wavevectors": 2, "frequency_cm-1": 59, "speed_km_per_s": 7.5, "lifetime_ps": 63, "percent_of_heat": 3.5}, {"branch": 3, "at": "q = (1/5, 0, 0)", "equivalent_wavevectors": 2, "frequency_cm-1": 46, "speed_km_per_s": 6.6, "lifetime_ps": 81, "percent_of_heat": 3.1}, {"branch": 3, "at": "q = (0, 1/7, 0)", "equivalent_wavevectors": 2, "frequency_cm-1": 69, "speed_km_per_s": 8.0, "lifetime_ps": 41, "percent_of_heat": 2.9}, {"branch": 1, "at": "q = (1/5, 0, −1/9)", "equivalent_wavevectors": 2, "frequency_cm-1": 34, "speed_km_per_s": 4.7, "lifetime_ps": 140, "percent_of_heat": 2.8}, {"branch": 3, "at": "q = (1/5, 0, −1/9)", "equivalent_wavevectors": 2, "frequency_cm-1": 62, "speed_km_per_s": 7.0, "lifetime_ps": 60, "percent_of_heat": 2.7}, {"branch": 1, "at": "q = (0, 0, 1/9)", "equivalent_wavevectors": 2, "frequency_cm-1": 24, "speed_km_per_s": 4.1, "lifetime_ps": 160, "percent_of_heat": 2.6}, {"branch": 1, "at": "q = (1/5, 0, 0)", "equivalent_wavevectors": 2, "frequency_cm-1": 18, "speed_km_per_s": 2.7, "lifetime_ps": 350, "percent_of_heat": 2.2}, {"branch": 3, "at": "q = (0, 1/7, 1/9)", "equivalent_wavevectors": 4, "frequency_cm-1": 89, "speed_km_per_s": 7.5, "lifetime_ps": 20, "percent_of_heat": 2.0}], "heat_capacity_weighted_anharmonic_linewidth_percent_of_frequency": 1.4, "cubic_forces_at_classical_thermal_displacements_percent_of_harmonic": 13, "four_phonon_percent_of_heat_carrying_phonons_scattering": 3, "tunnelling_percent_of_conductivity": 2}, "ground_state": {"method": "r²SCAN+U", "program": "dft", "energy_above_hull_meV_per_atom": 78, "magnetic_order": "antiferromagnetic"}, "notes_on_the_results": {"notes": ["The conductivity would be 3% higher without four-phonon scattering, and unchanged in the relaxation-time approximation.", "Our own correction for the longest sound waves, which phono3py's mesh samples poorly, gives 16% of the conductivity.", "Tunnelling isn't calculated again for the mean values without four-phonon scattering, with one isotope of each element and in grains, but is held at 0.39 W/(m K).", "By the fitted force constants, the lowest optical mode at Γ is 164 cm⁻¹, moving the atoms mostly along a, with 81% of its kinetic energy on Ge (81% on Ge2) and 10% on Ni; and the lowest mode of the waves that double the cell, at the zone-boundary point q = (1, 0, 0), is 51 cm⁻¹, moving the atoms mostly along c, with 50% of its kinetic energy on Ge (34% on Ge2 and 16% on Ge1), 27% on O and 23% on Ni.", "A separate calculation of its harmonic spectrum, by frozen waves, found no imaginary mode at its own wavevectors."]}, "run_times": {"this_property": ["Drawing of randomly displaced supercells: 3 s on 4 vCPUs (AMD EPYC).", "r²SCAN+U single point, 7 runs (spin-polarised): from 4 s (78 atoms, 2×2×2 k-mesh) to 5 s (130 atoms, 6 k-points) on one H100 GPU, summing to 29 s.", "r²SCAN+U single point, 35 runs (spin-polarised): from 27 s (130 atoms, 2 k-points) to 3.7 min (130 atoms, 6 k-points) on 16 vCPUs, summing to 35 min.", "r²SCAN+U single point, 16 runs (spin-polarised): from 86 s (78 atoms, 2×2×2 k-mesh) to 6.0 min (104 atoms, 6 k-points) on 4 vCPUs, summing to 47 min.", "PBEsol+U single point, 2 runs (26 atoms, spin-polarised): 29 s (36 k-points) and 44 s (144 k-points) on 4 vCPUs.", "PBEsol+U relaxation (26 atoms, 36 k-points, spin-polarised, 6 steps): 12 s on 16 vCPUs (AMD EPYC).", "PBEsol+U single point with band energies (26 atoms, 144 k-points, bands at 102 k-points, spin-polarised): 36 s on 16 vCPUs (AMD EPYC).", "PBEsol+U single point with band energies (26 atoms, 144 k-points, bands at 6 k-points, spin-polarised): 29 s on 4 vCPUs (Intel Xeon 6975P-C).", "PBEsol+U DFPT permittivity and Born charges with their ground state (26 atoms, 75 k-points, 144-point k-mesh for the field's response in a reduced basis, spin-polarised): 10 min on 16 vCPUs (Intel Xeon).", "phono3py and FourPhonon, phonon Boltzmann transport with three-phonon scattering and randomly sampled four-phonon processes, after a fit of force constants to given forces (13 atoms, 630 three-phonon q-points): 5.3 min on 16 vCPUs (AMD EPYC).", "Together these used 17 vCPU-hours and 29 s of an H100."]}}